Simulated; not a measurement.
{"formula": "IrSb2", "space_group": "P2_1/c", "property": "Seebeck coefficient against doping and temperature", "of": {"carriers": "holes"}, "method": {"name": "Boltzmann equation at a constant relaxation time, on HSE06's bands with spin–orbit coupling, as our own script fitted them to its levels and r²SCAN's", "program": "Our DFT code and BoltzTraP2 26.3.1", "known_error": "In our tests on 16 doped crystals with gaps under 1 eV in r²SCAN, it missed 66 measured coefficients by 20 μV/K in the median, and nine in ten by under 70."}, "notes": ["BoltzTraP2 interpolated the bands from 656 k-points that symmetry leaves distinct, and misses further points near the edges by about 4 meV.", "In an intermetallic compound of a transition metal, HSE06 can make the gap far too wide.", "Each mass is that of one parabolic band with as many holes and the same conductivity or Seebeck coefficient. Those are of the holes alone, and count the undoped crystal's own among them.", "The values without an axis are for grains of all orientations side by side. In so low a symmetry the axes are the conductivity's principal ones, which are found anew at each doping and temperature.", "While one sign of carrier conducts, the coefficient depends on how the relaxation time changes with energy, and not on its length. The second set of values has scattering in proportion to the density of states, which in doped crystals missed measurements by more, nearly always falling short, and sometimes had the wrong sign.", "The highest power factor is sought among the dopings of 10¹⁷ to 10²¹ per cm³ that give the coefficient the carriers' own sign, and leave the Fermi level within 0.5 eV of the gap.", "Doping only moves the Fermi level in the static crystal's bands, which is crude at 10²¹ per cm³. Phonon drag and polarons are left out, and whether the crystal can be so doped or so heated isn't calculated."], "caution": "Some of these results are doubtful; see the notes after them.", "structure": {"cell": {"a": 6.647, "b": 6.594, "c": 6.746, "beta": 114.76}, "sites": [["Ir", "4e", 0.2287, 0.0007, 0.21], ["Sb", "4e", 0.1555, 0.6372, 0.3225], ["Sb", "4e", 0.3505, 0.1338, 0.6223]], "relaxed_in": "r²SCAN", "starting_structure": "a calculated one from the Materials Project"}, "values": {"net_doping_per_cm3": [1e+18, 1e+19, 1e+20, 1e+21], "seebeck_coefficient_microvolt_per_K": {"300 K": [503, 308, 130, 43], "600 K": [591, 397, 207, 80], "900 K": [291, 438, 266, 113]}, "seebeck_coefficient_with_scattering_by_density_of_states_microvolt_per_K": {"300 K": [426, 239, 95, -12], "600 K": [531, 335, 151, 2], "900 K": [413, 380, 194, 29]}, "seebeck_coefficient_by_axis_microvolt_per_K": {"best conducting": {"300 K": [500, 306, 130, 34], "600 K": [589, 393, 203, 68], "900 K": [415, 439, 257, 100]}, "second": {"300 K": [501, 306, 127, 52], "600 K": [592, 396, 208, 90], "900 K": [420, 450, 270, 121]}, "third": {"300 K": [519, 323, 137, 50], "600 K": [597, 414, 226, 98], "900 K": [-98, 412, 291, 136]}}, "conductivity_over_relaxation_time_1e18_per_ohm_m_s": {"300 K": [0.091, 0.91, 8.6, 59], "600 K": [0.081, 0.8, 7.7, 55], "900 K": [0.2, 0.71, 6.6, 49]}, "conductivity_over_relaxation_time_by_axis_1e18_per_ohm_m_s": {"best conducting": {"300 K": [0.16, 1.6, 15, 93], "600 K": [0.14, 1.4, 13, 84], "900 K": [0.29, 1.2, 11, 74]}, "second": {"300 K": [0.085, 0.84, 7.8, 54], "600 K": [0.074, 0.73, 6.9, 52], "900 K": [0.16, 0.65, 6.0, 47]}, "third": {"300 K": [0.032, 0.32, 3.2, 30], "600 K": [0.032, 0.32, 3.1, 28], "900 K": [0.14, 0.32, 3.0, 26]}}, "undoped_seebeck_coefficient_microvolt_per_K": {"600 K": 259, "900 K": 161}, "undoped_seebeck_coefficient_with_scattering_by_density_of_states_microvolt_per_K": {"600 K": 576, "900 K": 368}, "undoped_seebeck_coefficient_by_axis_microvolt_per_K": {"best conducting": {"600 K": 520, "900 K": 327}, "second": {"600 K": -371, "900 K": -245}, "third": {"600 K": 495, "900 K": 338}}, "undoped_conductivity_over_relaxation_time_1e18_per_ohm_m_s": {"600 K": 0.0073, "900 K": 0.17}, "undoped_conductivity_over_relaxation_time_by_axis_1e18_per_ohm_m_s": {"best conducting": {"600 K": 0.01, "900 K": 0.24}, "second": {"600 K": 0.0062, "900 K": 0.15}, "third": {"600 K": 0.0055, "900 K": 0.13}}, "undoped_carriers_of_each_sign_per_cm3": {"600 K": 6.1e+16, "900 K": 1.7e+18}, "fermi_level_below_the_valence_band_top_eV": {"300 K": [-0.08, -0.02, 0.07, 0.28], "600 K": [-0.22, -0.1, 0.03, 0.26], "900 K": [-0.33, -0.22, -0.03, 0.23]}, "conductivity_mass_in_electron_masses": {"300 K": [0.31, 0.31, 0.33, 0.48], "600 K": [0.35, 0.35, 0.37, 0.51], "900 K": [0.41, 0.41, 0.43, 0.57]}, "seebeck_mass_in_electron_masses": {"300 K": [1.1, 1.1, 1.1, 1.4], "600 K": [1.1, 1.1, 1.1, 1.4], "900 K": [1.2, 1.2, 1.2, 1.4]}, "highest_power_factor_over_relaxation_time_1e10_W_per_m_K2_s": {"300 K": 15, "600 K": 36, "900 K": 65}, "doping_at_that_power_factor_per_cm3": {"300 K": 8e+19, "600 K": 3e+20, "900 K": 6e+20}, "seebeck_coefficient_at_that_power_factor_microvolt_per_K": {"300 K": 149, "600 K": 136, "900 K": 138}, "gap_of_these_bands_eV": 0.81}, "ground_state": {"method": "r²SCAN", "program": "our DFT code", "energy_above_hull_meV_per_atom": 0, "magnetic_order": "none"}, "notes_on_the_results": {"notes": ["The bands are r²SCAN's, corrected by a fit to HSE06's own levels at 39 k-points. Near the edges the fit misses a point that is left out of it by about 8 meV, on average.", "The bands have a gap of 0.81 eV, against a gap of 0.60 eV in r²SCAN with spin–orbit coupling. HSE06 was made self-consistent on a thin k-mesh, which can widen a narrow gap by about 0.05 eV.", "Within 0.3 eV of their top, the valence bands have maxima at a point near k = (0.43, 0, −0.28) (2 valleys), at a point near k = (0.33, 0, 0.27) (2 valleys, 0.03 eV lower), at a point near k = (0.38, 0.48, −0.58) (2 valleys, 0.22 eV lower), at the zone-boundary point k = (0, 0.5, 0) (one valley, shared by 2 bands, 0.25 eV lower) and further off at other points. Here k is in the reciprocal axes of the conventional cell. Valleys with a barrier of under 15 meV between them count as one.", "The undoped crystal's own electrons and holes change the coefficient by 10 μV/K or more up to 10¹⁹ per cm³ at 900 K, and the second set's often at heavier doping and lower temperature too. Those values hang on the gap, and on giving electrons and holes the same relaxation time.", "The undoped values hang on the gap, and the coefficient above all on the assumption that electrons and holes have the same relaxation time. At 600 K they hold only for a perfect crystal, since a real one's defects can outnumber so few carriers. At 300 K the gap is too wide for the sums to give them.", "The remaining notes are on the crystal's structure and ground state.", "An estimate puts this formula's other structure higher. It rests on a stored DFT result in ABINIT's r²SCAN, shifted by a fit to the scale of our DFT code's r²SCAN. Only the shift depends on a structure that a learned potential relaxed.", "Without spin–orbit coupling, a narrow gap in r²SCAN of a compound of Sb, Te, Hg or Tl can be too wide as well as too narrow."]}, "run_times": {"this_property": ["Our DFT code, r²SCAN+SOC single point with band energies, 14 runs (12 atoms, 72 k-points): from 22 s (bands at 4 k-points) to 81 s (bands at 74 k-points) on 16 vCPUs (AMD EPYC), summing to 11 min.", "Gaussian-process model of a hybrid's correction to the bands, 3 runs: 3 to 4 s each on 4 vCPUs (AMD EPYC), summing to 10 s.", "Our DFT code, HSE06+SOC single point with band energies, 4 runs (12 atoms, 20 k-points, light settings): from 99 s (bands at 6 k-points) to 1.9 min (bands at 9 k-points) on 32 vCPUs (AMD EPYC), summing to 7.1 min.", "BoltzTraP2, band interpolation and Boltzmann transport (12 atoms, 8 bands, 656 irreducible k-points): 35 s on 4 vCPUs (AMD EPYC).", "BoltzTraP2, band interpolation and search for valleys (12 atoms, 8 bands, 656 irreducible k-points): 28 s on 4 vCPUs (AMD EPYC).", "Together these used 6.8 vCPU-hours."]}}